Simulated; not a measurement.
{"formula": "MnPSe3", "space_group": "C2/m", "property": "band gap and magnetic moments under pressure", "method": {"name": "r²SCAN+rVV10, from cells of slightly less and more volume with the shape and atoms relaxed, at 0 K", "program": "dft", "known_error": "In our tests of r²SCAN on nine mostly stiff crystals without moments, the gap's dE/d ln V was on average 1.0 eV from the measured one and its dE/dP 7 meV per GPa, though a soft crystal's error per GPa can be many times that, and those tests say nothing of a magnet's slopes."}, "notes": ["Its molecules, chains or layers are only weakly bound to one another, so the modulus, and any slope per GPa, is rough.", "The remaining notes are on the crystal's structure and ground state.", "Without a U, the gap in r²SCAN+rVV10 of a compound with moments on an open d shell can be several times too narrow.", "r²SCAN+rVV10 can choose the wrong magnetic order, or give one to a crystal that really has none."], "values": {"gap_slope_with_pressure_meV_per_GPa": -128, "gap_slope_with_log_volume_eV": 3.16, "least_direct_gap_slope_with_log_volume_eV": 2.4, "log_moment_slope_with_log_volume": 0.08, "hydrostatic_bulk_modulus_GPa": 24.7}, "measured": ["Measured on MnPSe3 (R-3): bulk modulus 35 GPa (powder, high-pressure XRD equation of state)."], "structure": {"cell": {"a": 6.347, "b": 11.002, "c": 7.074, "beta": 107.01}, "sites": [["Mn", "4g", 0, 0.1673, 0], ["P", "4i", 0.4463, 0, 0.8356], ["Se", "4i", 0.2483, 0, 0.2501], ["Se", "8j", 0.2483, 0.3336, 0.2515]], "relaxed_in": "r²SCAN+rVV10", "starting_structure": "a calculated one from the Open Quantum Materials Database"}, "ground_state": {"method": "r²SCAN+rVV10", "program": "dft", "energy_above_hull_meV_per_atom": 0, "band_gap_eV": 1.45, "magnetic_order": "antiferromagnetic"}, "notes_on_the_results": {"notes": ["With 2% less and more volume (steps of 0.02 in ln V), and the shape and atoms relaxed, in the same magnetic order, the pressure changes by +0.55 and −0.44 GPa, which is a bulk modulus of 24.7 GPa. Each 1% of volume changes a by 0.17%, b by 0.16% and c by 0.63%, and the angles too.", "The r²SCAN+rVV10 gap changes by −67 meV when squeezed and by +59 meV when stretched, so dE/d ln V is 3.16 eV and dE/dP is −127.9 meV per GPa.", "The least direct gap changes by −51 meV when squeezed and by +45 meV when stretched, so its dE/d ln V is 2.40 eV and its dE/dP is −97.2 meV per GPa.", "The integral of the spin density's size, which is 0.95 μB per atom, changes by −0.17% when squeezed and by +0.15% when stretched, so d ln m/d ln V is 0.08."]}, "run_times": {"this_property": ["r²SCAN+rVV10 relaxation in a fixed cell, 9 runs (10 atoms, 180 k-points, spin-polarised): from 17 s (1 step) to 67 s (3 steps) on 16 vCPUs, summing to 6.4 min.", "r²SCAN+rVV10 single point with band energies, 3 runs (10 atoms, 180 k-points, bands at 61 k-points, spin-polarised): 20 to 31 s each on 16 vCPUs (AMD EPYC), summing to 75 s.", "Together these used 2.0 vCPU-hours."]}}